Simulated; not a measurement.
{"series": "SiH4* → SiH3* + H* on PtSi(011)", "what_changes": "the layer that covers the face", "about": "These values are gathered from the members' own records, and the series may have further members that aren't given here. A pair of members is compared in the methods that have both. The methods disagree on it if two put it in opposite orders, each by more than any stated margin, and it's otherwise too close to tell if one is within that margin. Signs are counted likewise. A percentage is null where the mean size is within the margin. Agreement between methods doesn't show that they're right.", "quantities": [{"quantity": "the top above the free molecule, in eV", "methods_and_checks": ["Plane-wave PAW DFT. rev-vdW-DF2 made the structures and vibrations, from starts that learned potentials proposed, and r²SCAN+rVV10, optB88-vdW and RPBE are single points on those structures. optB88-vdW is close kin to rev-vdW-DF2, so their agreement shows little. RPBE has no dispersion, so it binds large fragments too weakly, to the slab and to each other. A star marks what is adsorbed. Energies are electronic, with no zero-point energy unless they say so. PET-MAD ran with D3 dispersion. A covered cell keeps its whole layer, and no barrier to getting through that is counted. Against 15 barriers of small molecules on Ru, Rh, Ir and NiAl, derived from measurements (three are those of functionals that match molecular beams, one of them RPBE), the mean absolute error was 0.41 eV (46% of the mean size) in rev-vdW-DF2, 0.50 (55%) in r²SCAN+rVV10, 0.35 (39%) in optB88-vdW and 0.16 (18%) in RPBE. On average rev-vdW-DF2 put the 7 from the gas 0.56 eV (77%) too low, the 5 splittings on the surface 0.29 eV (31%) too low and the 3 recombinations 0.28 eV (22%) too high. In rev-vdW-DF2, 29 differences between them of over 0.2 eV (0.87 on average) were 58% off, and 86% had the right sign. So rev-vdW-DF2 missed our pass mark (0.2 eV and 25%, with differences under 50% off and 85% right in sign). RPBE met it. Trends between faces are barely tested. No measured case had a halogen, a precursor or a large ligand, or was on Mo or a silicide. That check is of clean faces. Among spectators only two values were checked, water's binding among O on Ru and CO's barrier to burning among O on Rh (with 0.44 of a layer, against the measured 0.5), and the mean absolute error was 0.18 eV (20% of the mean size) in rev-vdW-DF2, 0.33 (37%) in r²SCAN+rVV10, 0.18 (21%) in optB88-vdW and 0.27 (30%) in RPBE. These are too few for a pass."], "members": [{"member": "none", "rev-vdW-DF2": 0.18, "r²SCAN+rVV10": 0.06, "optB88-vdW": 0.21, "RPBE": 0.65}, {"member": "CH2CHCH2*, 6 in the cell, or 3.8 a nm²", "note": "Its own record lists doubts.", "rev-vdW-DF2": 0.32, "r²SCAN+rVV10": 0.28, "optB88-vdW": 0.34, "RPBE": 1.28}, {"member": "CH3*, 6 in the cell, or 3.8 a nm²", "rev-vdW-DF2": 0.32, "r²SCAN+rVV10": 0.18, "optB88-vdW": 0.36, "RPBE": 0.91}, {"member": "F*, 9 in the cell, or 5.7 a nm²", "note": "Its own record lists doubts.", "rev-vdW-DF2": 0.24, "r²SCAN+rVV10": 0.22, "optB88-vdW": 0.28, "RPBE": 0.99}, {"member": "Cl*, 10 in the cell, or 6.3 a nm²", "note": "Its own record lists doubts.", "rev-vdW-DF2": 0.24, "r²SCAN+rVV10": 0.2, "optB88-vdW": 0.24, "RPBE": 1.08}, {"member": "F*, 16 in the cell, or 10.1 a nm²", "note": "Its own record lists doubts. ", "rev-vdW-DF2": 0.0, "r²SCAN+rVV10": -0.12, "optB88-vdW": 0.04, "RPBE": 0.95}, {"member": "Si*, 25 in the cell, or 15.8 a nm²", "note": "Its own record lists doubts.", "rev-vdW-DF2": 0.3, "r²SCAN+rVV10": 0.27, "optB88-vdW": 0.26, "RPBE": 0.75}, {"member": "Pt*, 28 in the cell, or 17.7 a nm²", "note": "Its own record lists doubts.", "rev-vdW-DF2": -0.18, "r²SCAN+rVV10": -0.29, "optB88-vdW": -0.2, "RPBE": 0.33}], "agreement": {"margin": 0.05, "all methods but RPBE": {"on_each_member's_sign": {"agree": 7, "disagree": 0, "too_close_to_tell": 1}, "on_each_pair's_order": {"agree": 18, "disagree": 1, "too_close_to_tell": 9}}, "all methods": {"on_each_member's_sign": {"agree": 6, "disagree": 2}, "on_each_pair's_order": {"agree": 14, "disagree": 7, "too_close_to_tell": 7}}, "r²SCAN+rVV10 against rev-vdW-DF2": {"on_each_member's_sign": {"agree": 7, "disagree": 0, "too_close_to_tell": 1}, "on_each_pair's_order": {"agree": 21, "disagree": 0, "too_close_to_tell": 7}, "mean_difference": -0.0775, "mean_absolute_difference_as_percent_of_the_mean_size": 34.8, "mean_absolute_difference_in_changes_between_members_as_percent_of_their_mean_size": 29.3}, "optB88-vdW against rev-vdW-DF2": {"on_each_member's_sign": {"agree": 7, "disagree": 0, "too_close_to_tell": 1}, "on_each_pair's_order": {"agree": 20, "disagree": 0, "too_close_to_tell": 8}, "mean_difference": 0.0138, "mean_absolute_difference_as_percent_of_the_mean_size": 12.9, "mean_absolute_difference_in_changes_between_members_as_percent_of_their_mean_size": 18.1}, "RPBE against rev-vdW-DF2": {"on_each_member's_sign": {"agree": 6, "disagree": 1, "too_close_to_tell": 1}, "on_each_pair's_order": {"agree": 16, "disagree": 6, "too_close_to_tell": 6}, "mean_difference": 0.69, "mean_absolute_difference_as_percent_of_the_mean_size": 310.1, "mean_absolute_difference_in_changes_between_members_as_percent_of_their_mean_size": 130.4}}}]}